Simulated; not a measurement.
{"material": "amorphous Ta₀.₆Sc₀.₄O₂.₁ on monolayer MoS₂", "family": "amorphous insulators on monolayer channels", "design": {"channel": "MoS2", "host": "Ta", "guest": "Sc", "share": 0.4, "nitrogen": 0}, "what": "one periodic stack of amorphous Ta₀.₆Sc₀.₄O₂.₁ and monolayer MoS₂, with two interfaces", "formula": "Mo12Sc14Ta22H8O80S24", "method": "A stack is periodic, with one perfect trigonal prismatic sheet of 12 formula units between the two faces of a film of the insulator. The film was melted and quenched alone by the learned potential PET-MAD, with every mass set to 25 u, and four hydrogens on each face, which extra anions balance (two H₂O in an oxide). Restraints kept it within 21 Å, the anions apart, and each hydrogen on an anion near its face. That potential, with D3's dispersion, laid the sheet on the film and set the stack's height. Then r²SCAN+rVV10 relaxed its atoms for up to about eight steps at Γ, and r²SCAN at one other k-point lined up the sheet and the film's middle by the potentials at their atoms. The insulator's edges are medians over 6 cells of the glass alone, which PET-MAD quenched and r²SCAN relaxed. They are from PBE0 with 1/ε∞ of exact exchange, in one snapshot of PET-MAD's zero-point and 300 K vibrations. The sheet is cut from the 2H crystal, as r²SCAN+rVV10 relaxes that. Its edges are the free sheet's in HSE06, each moved as spin–orbit coupling moves r²SCAN's. The code is our DFT code, but for the crystal, the spin–orbit shifts and the glass's ε∞, which are VASP's.", "check_against_measurements": {"summary": "This method failed its check, against 20 barriers for holes by photoemission on MoS₂ and WS₂ of one or more layers. A change of insulator was 1.31 eV off (root mean square), where 0.5 was allowed and predicting no change gives 1.28. The values were 1.0 eV off, and the worst, one each of TiO₂ and ZnO, 2.5 eV. Three changes of channel on silica were 0.95 eV off, against 0.57. Six conduction edges by internal photoemission were from 0.4 eV too low to 1.4 eV too high. These figures are from before hydrogen was tethered to the anions in the melt. The channel's gap, which the barrier for electrons subtracts, is unchecked, as are the density, the permittivity and the bonds.", "properties": {}}, "caveats": ["The barriers rest on the dipoles of the film's faces, which the potential and the assumed amount of hydrogen set, and the standard errors leave that out. The potential feels no long-range field, and nothing keeps a film unpolarised. So a stack's barriers are for the film's middle, between faces whose own can differ by 2 eV. An insulator that is grown on a sheet may meet it quite differently, and its screening of the sheet's gap isn't included.", "A stack has a gap if r²SCAN gives it over 0.3 eV at its one k-point. The others are averaged in, and the mean is unsound if they are the majority.", "By our own rule, a cell is partly crystallised if its cations' strongest Bragg peak is over half a perfect crystal's. Glassy ones have 0.15 to 0.4 of it, and some lie between.", "The hybrid's gaps of these glasses can miss those of real films by about 2 eV either way. Silica's is 9.9 eV against a measured 8.9 (Afanas'ev and Stesmans, 2000).", "The quick quench leaves defects in some films, such as molecules of water, or silicon with under four anions."], "this_stack": {"electron_barrier_ev": 1.749, "hole_barrier_ev": 2.048, "r2scan_gap_at_one_k_point_ev": 2.118}, "mean_of_all_stacks": {"electron_barrier_ev": 1.823, "hole_barrier_ev": 1.975, "percent_with_a_gap": 100.0}, "partly_crystallised": false, "strongest_bragg_peak_of_the_cations": 0.252, "closest_pair_across_without_hydrogen": {"atoms": "S–O", "angstrom": 2.92}, "hydrogens_on_no_anion": 0, "oxygens_with_two_or_more_hydrogens": 2, "quench_ps": 14.4, "structure_from_learned_potential": {"lattice_angstrom": [[11.0, 0.0, 0.0], [-5.5, 9.526, 0.0], [0.0, 0.0, 23.858]], "sites_fractional": [["Mo", 0.1808, 0.6853, 0.0657], ["S", 0.8469, 0.3523, 0.0002], ["S", 0.8469, 0.3511, 0.1307], ["Mo", 0.3474, 0.0202, 0.065], ["S", 0.0135, 0.6878, 0.0023], ["S", 0.0146, 0.6859, 0.131], ["Mo", 0.1801, 0.185, 0.0659], ["S", 0.8491, 0.8524, 0.0018], ["S", 0.8467, 0.8526, 0.1317], ["Mo", 0.3461, 0.5175, 0.0654], ["S", 0.0138, 0.1846, 0.0004], ["S", 0.0138, 0.1861, 0.131], ["Mo", 0.5138, 0.8528, 0.0649], ["S", 0.1795, 0.5178, 0.0004], ["S", 0.1787, 0.5166, 0.1301], ["Mo", 0.5137, 0.352, 0.0656], ["S", 0.1795, 0.0189, 0.0009], ["S", 0.1819, 0.0204, 0.1314], ["Mo", 0.6808, 0.6853, 0.066], ["S", 0.3467, 0.351, 0.0005], ["S", 0.3468, 0.352, 0.1307], ["Mo", 0.8476, 0.0189, 0.066], ["S", 0.514, 0.6851, 0.0003], ["S", 0.5125, 0.6858, 0.1304], ["Mo", 0.681, 0.1861, 0.0653], ["S", 0.3463, 0.8519, 1.0], ["S", 0.3483, 0.8546, 0.1296], ["Mo", 0.8465, 0.5177, 0.0661], ["S", 0.5152, 0.187, 0.0001], ["S", 0.5143, 0.1861, 0.1304], ["Mo", 0.0147, 0.854, 0.0669], ["S", 0.6807, 0.519, 0.0007], ["S", 0.6799, 0.5184, 0.1311], ["Mo", 0.0124, 0.3506, 0.0652], ["S", 0.6814, 0.0193, 0.0002], ["S", 0.6799, 0.0195, 0.1305], ["Ta", 0.1544, 0.2441, 0.6681], ["O", 0.0672, 0.8281, 0.6277], ["O", 0.6187, 0.6632, 0.5176], ["Ta", 0.4302, 0.9437, 0.5154], ["Ta", 0.8268, 0.0185, 0.3507], ["O", 0.0019, 0.7135, 0.7271], ["Sc", 0.4142, 0.6034, 0.4859], ["O", 0.8708, 0.8643, 0.397], ["O", 0.6904, 0.1563, 0.8554], ["Ta", 0.6258, 0.3735, 0.7571], ["O", 0.3474, 0.0329, 0.886], ["Ta", 0.4945, 0.0446, 0.8412], ["O", 0.0807, 0.8002, 0.273], ["O", 0.1995, 0.7143, 0.7922], ["O", 0.2271, 0.1759, 0.5688], ["O", 0.7985, 0.8066, 0.6607], ["Ta", 0.8527, 0.1985, 0.8117], ["O", 0.9341, 0.5349, 0.252], ["Ta", 0.227, 0.0062, 0.612], ["O", 0.6493, 0.8473, 0.3392], ["O", 0.9415, 0.9842, 0.2994], ["O", 0.9104, 0.7235, 0.8366], ["O", 0.5536, 0.5405, 0.6204], ["O", 0.3467, 0.4251, 0.5433], ["Ta", 0.8813, 0.6935, 0.6639], ["O", 0.0161, 0.3778, 0.8134], ["O", 0.7932, 0.4139, 0.7951], ["Ta", 0.898, 0.8848, 0.8387], ["O", 0.0793, 0.9995, 0.8716], ["Ta", 0.4489, 0.3598, 0.5876], ["O", 0.461, 0.0932, 0.4741], ["O", 0.3591, 0.3189, 0.6639], ["Ta", 0.7679, 0.6157, 0.5127], ["O", 0.7611, 0.0094, 0.4322], ["O", 0.2722, 0.2857, 0.8441], ["O", 0.9047, 0.0853, 0.8454], ["Ta", 0.2775, 0.1648, 0.3884], ["O", 0.9919, 0.2066, 0.6242], ["O", 0.9883, 0.4252, 0.4176], ["O", 0.4053, 0.7016, 0.5701], ["O", 0.2174, 0.4198, 0.4575], ["O", 0.5199, 0.0146, 0.3693], ["O", 0.5811, 0.2369, 0.7056], ["O", 0.7018, 0.9924, 0.6486], ["O", 0.8302, 0.5941, 0.5906], ["Sc", 0.6201, 0.7663, 0.5964], ["Sc", 0.2118, 0.4055, 0.8074], ["Ta", 0.1923, 0.2585, 0.4993], ["O", 0.7839, 0.0973, 0.7455], ["O", 0.1277, 0.0638, 0.6655], ["O", 0.7667, 0.2538, 0.6231], ["Ta", 0.8196, 0.1208, 0.5838], ["Sc", 0.5574, 0.2997, 0.4568], ["O", 0.0696, 0.5292, 0.5849], ["O", 0.5555, 0.183, 0.2665], ["O", 0.1272, 0.0928, 0.4518], ["O", 0.8677, 0.5128, 0.4909], ["Sc", 0.9739, 0.5986, 0.8022], ["Ta", 0.6259, 0.1909, 0.3397], ["O", 0.2088, 0.0165, 0.7719], ["O", 0.5776, 0.0139, 0.5661], ["Sc", 0.9046, 0.9664, 0.4755], ["O", 0.7665, 0.1393, 0.3196], ["Sc", 0.2167, 0.8556, 0.7287], ["O", 0.7812, 0.9435, 0.5522], ["O", 0.247, 0.2879, 0.3498], ["O", 0.3014, 0.5892, 0.8646], ["O", 0.8167, 0.2454, 0.5262], ["O", 0.252, 0.7236, 0.6753], ["O", 0.2531, 0.697, 0.2321], ["O", 0.548, 0.7379, 0.6781], ["O", 0.7095, 0.5439, 0.4297], ["O", 0.4473, 0.1796, 0.5955], ["O", 0.474, 0.2331, 0.3723], ["Ta", 0.8695, 0.4977, 0.4029], ["O", 0.0005, 0.6697, 0.369], ["Ta", 0.7106, 0.8967, 0.7167], ["O", 0.0977, 0.479, 0.3122], ["O", 0.2637, 0.904, 0.5518], ["O", 0.3446, 0.576, 0.7617], ["Sc", 0.8643, 0.4239, 0.5694], ["Ta", 0.3852, 0.7431, 0.8037], ["O", 0.7119, 0.2725, 0.4216], ["Ta", 0.2594, 0.112, 0.8378], ["Sc", 0.1347, 0.3847, 0.3741], ["O", 0.5809, 0.8277, 0.7762], ["O", 0.9914, 0.1728, 0.5114], ["Ta", 0.1427, 0.6631, 0.2975], ["Sc", 0.4522, 0.5296, 0.6986], ["O", 0.4236, 0.9408, 0.7738], ["Ta", 0.9796, 0.8391, 0.326], ["O", 0.7473, 0.5291, 0.7006], ["O", 0.2474, 0.4633, 0.6542], ["O", 0.4676, 0.8661, 0.8693], ["O", 0.3654, 0.282, 0.4588], ["Sc", 0.6788, 0.6888, 0.3765], ["O", 0.855, 0.8933, 0.7628], ["Sc", 0.475, 0.8187, 0.3836], ["O", 0.2904, 0.7426, 0.3464], ["O", 0.3401, 0.9907, 0.666], ["O", 0.7746, 0.4061, 0.3358], ["Ta", 0.2435, 0.6123, 0.6186], ["O", 0.4868, 0.638, 0.4086], ["O", 0.1281, 0.2658, 0.741], ["O", 0.4155, 0.7985, 0.4677], ["O", 0.981, 0.1892, 0.3864], ["O", 0.4859, 0.2124, 0.8114], ["O", 0.5222, 0.4658, 0.7615], ["O", 0.036, 0.5804, 0.8866], ["O", 0.7327, 0.814, 0.8823], ["Sc", 0.8603, 0.2212, 0.4477], ["O", 0.7952, 0.6897, 0.3132], ["Sc", 0.5627, 0.1184, 0.6422], ["O", 0.1658, 0.9851, 0.3591], ["O", 0.9079, 0.7963, 0.505], ["O", 0.6018, 0.4028, 0.5341], ["H", 0.8978, 0.5963, 0.2427], ["H", 0.8649, 0.4685, 0.28], ["H", 0.4938, 0.213, 0.2516], ["H", 0.3513, 0.7269, 0.2319], ["H", 0.1234, 0.5783, 0.8885], ["H", 0.6837, 0.8653, 0.8879], ["H", 0.3457, 0.6125, 0.9009], ["H", 0.0381, 0.6423, 0.9162]]}, "structure_after_r2scan": {"lattice_angstrom": [[11.0, 0.0, 0.0], [-5.5, 9.526, 0.0], [0.0, 0.0, 23.858]], "sites_fractional": [["Mo", 0.2051, 0.7195, 0.0656], ["S", 0.8698, 0.385, 0.9992], ["S", 0.8707, 0.3845, 0.1302], ["Mo", 0.3709, 0.0528, 0.0654], ["S", 0.0384, 0.7215, 0.001], ["S", 0.038, 0.7186, 0.1311], ["Mo", 0.2045, 0.2197, 0.0654], ["S", 0.8726, 0.8864, 0.0006], ["S", 0.8709, 0.8863, 0.1315], ["Mo", 0.3712, 0.5523, 0.0649], ["S", 0.0375, 0.2181, 0.9993], ["S", 0.0376, 0.2197, 0.1307], ["Mo", 0.5376, 0.886, 0.0653], ["S", 0.2046, 0.5529, 0.9998], ["S", 0.2031, 0.55, 0.1297], ["Mo", 0.5382, 0.3867, 0.0648], ["S", 0.2044, 0.053, 0.0005], ["S", 0.2053, 0.0539, 0.1315], ["Mo", 0.7051, 0.7196, 0.0655], ["S", 0.371, 0.3857, 0.9994], ["S", 0.3718, 0.3864, 0.1305], ["Mo", 0.8712, 0.0525, 0.0654], ["S", 0.5384, 0.7197, 0.9998], ["S", 0.5371, 0.7189, 0.1308], ["Mo", 0.7044, 0.2189, 0.0648], ["S", 0.371, 0.8861, 0.0002], ["S", 0.3716, 0.8869, 0.1308], ["Mo", 0.8709, 0.552, 0.0652], ["S", 0.5373, 0.2189, 0.9994], ["S", 0.5385, 0.2205, 0.1301], ["Mo", 0.0384, 0.8872, 0.0663], ["S", 0.7053, 0.5537, 0.9995], ["S", 0.7048, 0.5524, 0.1307], ["Mo", 0.0367, 0.3847, 0.0644], ["S", 0.7043, 0.0517, 0.9995], ["S", 0.7043, 0.0528, 0.1307], ["Ta", 0.1484, 0.2385, 0.6678], ["O", 0.0622, 0.8223, 0.6342], ["O", 0.6127, 0.6538, 0.5175], ["Ta", 0.4174, 0.9171, 0.5193], ["Ta", 0.8237, 0.0134, 0.3511], ["O", 0.9877, 0.6856, 0.7262], ["Sc", 0.4098, 0.5928, 0.484], ["O", 0.868, 0.858, 0.3963], ["O", 0.6816, 0.1418, 0.855], ["Ta", 0.6085, 0.3605, 0.7594], ["O", 0.3408, 0.0225, 0.8867], ["Ta", 0.4853, 0.0302, 0.8412], ["O", 0.0787, 0.7954, 0.2737], ["O", 0.1894, 0.7022, 0.7911], ["O", 0.2199, 0.17, 0.5702], ["O", 0.7915, 0.7995, 0.6593], ["Ta", 0.845, 0.1885, 0.8113], ["O", 0.9249, 0.5316, 0.2533], ["Ta", 0.2224, 0.999, 0.614], ["O", 0.6463, 0.8416, 0.3392], ["O", 0.9372, 0.9783, 0.2989], ["O", 0.9083, 0.7132, 0.8346], ["O", 0.5466, 0.5338, 0.6194], ["O", 0.3404, 0.4186, 0.5436], ["Ta", 0.8681, 0.6799, 0.6645], ["O", 0.0066, 0.3719, 0.8122], ["O", 0.7778, 0.4001, 0.7952], ["Ta", 0.8927, 0.8717, 0.8382], ["O", 0.0692, 0.9853, 0.8754], ["Ta", 0.4417, 0.3522, 0.5877], ["O", 0.4443, 0.0632, 0.4758], ["O", 0.3548, 0.3132, 0.6641], ["Ta", 0.7607, 0.6061, 0.5115], ["O", 0.7583, 0.0022, 0.4324], ["O", 0.2588, 0.2688, 0.8446], ["O", 0.8997, 0.0757, 0.8432], ["Ta", 0.2715, 0.1571, 0.3899], ["O", 0.9839, 0.1969, 0.6243], ["O", 0.9805, 0.4159, 0.4156], ["O", 0.3988, 0.701, 0.569], ["O", 0.2126, 0.4108, 0.4568], ["O", 0.5095, 0.0013, 0.3665], ["O", 0.5722, 0.2379, 0.7027], ["O", 0.6966, 0.9837, 0.6484], ["O", 0.8245, 0.5841, 0.5917], ["Sc", 0.6149, 0.7589, 0.5962], ["Sc", 0.2031, 0.3934, 0.8076], ["Ta", 0.186, 0.2507, 0.4999], ["O", 0.7737, 0.0866, 0.7456], ["O", 0.1261, 0.0602, 0.6668], ["O", 0.7579, 0.2447, 0.6231], ["Ta", 0.8124, 0.1116, 0.5837], ["Sc", 0.5443, 0.2678, 0.4624], ["O", 0.0633, 0.5202, 0.5858], ["O", 0.5482, 0.1751, 0.2683], ["O", 0.1218, 0.084, 0.4528], ["O", 0.8597, 0.5004, 0.491], ["Sc", 0.9658, 0.5787, 0.8019], ["Ta", 0.6165, 0.1811, 0.3408], ["O", 0.1888, 0.9962, 0.7742], ["O", 0.5698, 0.004, 0.567], ["Sc", 0.8998, 0.9572, 0.4754], ["O", 0.7637, 0.1358, 0.3226], ["Sc", 0.1987, 0.8396, 0.727], ["O", 0.7742, 0.9354, 0.5515], ["O", 0.2454, 0.2834, 0.3514], ["O", 0.2915, 0.5768, 0.8631], ["O", 0.8086, 0.2355, 0.5261], ["O", 0.2483, 0.7159, 0.6757], ["O", 0.2542, 0.703, 0.2349], ["O", 0.5403, 0.7292, 0.677], ["O", 0.7141, 0.5493, 0.4296], ["O", 0.4364, 0.168, 0.5951], ["O", 0.4685, 0.2209, 0.3771], ["Ta", 0.8609, 0.4897, 0.4025], ["O", 0.9953, 0.6596, 0.3683], ["Ta", 0.7039, 0.8869, 0.7164], ["O", 0.091, 0.4673, 0.3079], ["O", 0.2538, 0.8845, 0.5565], ["O", 0.3333, 0.5636, 0.7603], ["Sc", 0.8571, 0.4146, 0.5695], ["Ta", 0.3751, 0.7311, 0.8018], ["O", 0.7039, 0.2607, 0.422], ["Ta", 0.2465, 0.0953, 0.8393], ["Sc", 0.1303, 0.3798, 0.3724], ["O", 0.5722, 0.8149, 0.7754], ["O", 0.9854, 0.1651, 0.5113], ["Ta", 0.1354, 0.6534, 0.2986], ["Sc", 0.4494, 0.5218, 0.6994], ["O", 0.414, 0.9285, 0.7734], ["Ta", 0.9766, 0.8355, 0.3254], ["O", 0.7256, 0.5268, 0.7037], ["O", 0.2431, 0.4566, 0.6533], ["O", 0.4568, 0.8518, 0.8685], ["O", 0.36, 0.2695, 0.4615], ["Sc", 0.675, 0.6826, 0.374], ["O", 0.8474, 0.8815, 0.7622], ["Sc", 0.4673, 0.8072, 0.3829], ["O", 0.2758, 0.7185, 0.3511], ["O", 0.3343, 0.9849, 0.6687], ["O", 0.7637, 0.3986, 0.3363], ["Ta", 0.2382, 0.6056, 0.6186], ["O", 0.4832, 0.6277, 0.4073], ["O", 0.1186, 0.2579, 0.7406], ["O", 0.4098, 0.7834, 0.4667], ["O", 0.9797, 0.1823, 0.3869], ["O", 0.4736, 0.1967, 0.8101], ["O", 0.5026, 0.4498, 0.7655], ["O", 0.0321, 0.575, 0.8878], ["O", 0.728, 0.7976, 0.8819], ["Sc", 0.8573, 0.2144, 0.4475], ["O", 0.7928, 0.6845, 0.3112], ["Sc", 0.555, 0.1102, 0.6432], ["O", 0.1604, 0.9784, 0.3602], ["O", 0.902, 0.7872, 0.5067], ["O", 0.5966, 0.3929, 0.5348], ["H", 0.889, 0.5945, 0.2458], ["H", 0.8554, 0.4628, 0.2806], ["H", 0.5436, 0.2291, 0.2377], ["H", 0.3389, 0.6985, 0.2324], ["H", 0.1202, 0.5739, 0.8887], ["H", 0.6701, 0.8408, 0.8843], ["H", 0.3359, 0.5994, 0.8994], ["H", 0.043, 0.6506, 0.9122]]}, "definitions": "The barrier for holes is the channel's valence edge less the insulator's, and that for electrons is the insulator's conduction edge less the channel's. By our own rule, the glass's valence edge passes over one filled level for every 20 anions, which in oxides usually puts it 0.2 to 0.7 eV under the highest, and with nitrogen can put it further. Its conduction edge passes over up to as many empty levels that are spread over fewer than ten atoms.", "run_times": ["r²SCAN and HSE06 on the channel in our DFT code, 2 runs (3 to 12 atoms): 8 to 30 s each on 16 vCPUs (AMD EPYC, Intel Xeon).", "melt, quench and vibrations of the glass with PET-MAD, 6 runs (99 atoms): 2,067 to 2,148 s each on 4 vCPUs (AMD EPYC).", "r²SCAN relaxation of the glass in our DFT code, 6 runs (99 atoms): 135 to 538 s each on 16 vCPUs (AMD EPYC, Intel Xeon).", "levels of the glass in our DFT code, once with HSE06 and twice with dielectric-dependent PBE0, 6 runs (99 atoms): 218 to 419 s each on 16 vCPUs (AMD EPYC).", "melt and quench of the film with PET-MAD, 16 runs (124 atoms): 1,950 to 2,430 s each on 4 vCPUs (AMD EPYC).", "relaxation of the sheet on the film with PET-MAD and D3, 16 runs (160 atoms): 234 to 647 s each on 4 vCPUs (AMD EPYC, Intel Xeon).", "r²SCAN+rVV10 relaxation of the stack in our DFT code, 16 runs (160 atoms): 65 to 120 s each on 16 vCPUs (AMD EPYC, Intel Xeon)."]}